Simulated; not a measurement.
{"formula": "Ag2PbInF8", "space_group": "P-1", "property": "orbital make-up of the electronic states", "method": {"name": "r²SCAN, with Löwdin's projections of the states", "program": "our DFT code", "known_error": "In our tests on 61 crystals, our DFT code and VASP agreed within 0.05 eV on a centre and 1 point on a share nine times in ten, but another choice of orbitals often changes a share by 10 to 60% of itself, and typically moves a centre by 0.1 eV, or by 0.3 for an early metal's d and 0.7 for a metal's p."}, "notes": ["Our DFT code projects the states on free atoms' orbitals, made orthogonal by Löwdin's method, and our own script averages over energy, so counts and shares are approximate.", "A shell's centre is the mean energy of the middle 80% of its filled states, over all its element's atoms, and its marks are the means around their 10% and 90% points. Its count includes its share of the bonds, so a formally empty shell has one too.", "What a shell has below the lowest energy that is counted, as in the 2s bands of N, O and F, is left out, so its count can be short.", "Energies are from the valence-band top, and states are counted down to −12 eV, or −17 for Pb 6s and In 5s. A shell may have gaps between its marks, so its centre is a mean and needn't be a level. Weight in a distant band can pull a mark far out, and the centre too.", "The shares of the highest filled and the lowest empty state are means over any states that are degenerate with them. Those within 0.3 eV can differ, since a flatter band nearby can outweigh that state.", "The rest of the states lies in shells that aren't named, such as most elements' outer s, or in no orbital, as between the atoms. Most metals' empty p shells aren't projected on, so their neighbours' counts and shares take in part of that weight.", "These states are calculated without spin–orbit coupling, which would split In 5p and Pb 6p.", "The remaining notes are on the crystal's structure and ground state.", "r²SCAN can choose the wrong magnetic order, or give one to a crystal that really has none."], "caution": "The crystal's structure or ground state is in some doubt; see the notes after the results.", "structure": {"cell": {"a": 4.272, "b": 5.478, "c": 7.5, "alpha": 92.6, "beta": 89.68, "gamma": 94.3}, "sites": [["Ag", "2i", 0.4822, 0.4954, 0.7452], ["Pb", "1a", 0, 0, 0], ["In", "1b", 0, 0, 0.5], ["F", "2i", 0.0683, 0.7668, 0.2751], ["F", "2i", 0.0633, 0.7642, 0.7075], ["F", "2i", 0.4284, 0.2288, 0.51], ["F", "2i", 0.4978, 0.2637, 0.0115]], "relaxed_in": "r²SCAN", "starting_structure": "a calculated one from the Alexandria database"}, "values": {"filled_shells": {"Ag 4d": {"electrons_per_atom": 9.6, "centre_eV": -1.68, "lower_mark_eV": -4.1, "upper_mark_eV": -0.7}, "Pb 6s": {"electrons_per_atom": 1.9, "centre_eV": -4.97, "lower_mark_eV": -7.2, "upper_mark_eV": -0.8}, "Pb 6p": {"electrons_per_atom": 0.6, "centre_eV": -4.14, "lower_mark_eV": -5.0, "upper_mark_eV": -2.5}, "In 5s": {"electrons_per_atom": 0.5, "centre_eV": -6.03, "lower_mark_eV": -6.4, "upper_mark_eV": -4.6}, "In 5p": {"electrons_per_atom": 0.5, "centre_eV": -4.58, "lower_mark_eV": -5.2, "upper_mark_eV": -2.7}, "F 2p": {"electrons_per_atom": 5.6, "centre_eV": -3.6, "lower_mark_eV": -5.2, "upper_mark_eV": -1.8}}, "shares_within_0.3_eV_of_the_valence_band_top_percent": {"Ag 4d": 69, "F 2p": 27, "Pb 6s": 1, "the rest": 3}, "shares_within_0.3_eV_of_the_conduction_band_bottom_percent": {"Ag 4d": 67, "F 2p": 31, "the rest": 2}, "shares_of_the_highest_filled_state_percent": {"Ag 4d": 67, "F 2p": 30, "the rest": 2}, "shares_of_the_lowest_empty_state_percent": {"Ag 4d": 70, "F 2p": 26, "Pb 6p": 1, "In 5s": 1, "the rest": 3}, "other_spins_edge_below_the_valence_band_top_eV": 0.47, "other_spins_edge_above_the_conduction_band_bottom_eV": 3.17, "top_and_bottom_have_opposite_spins": false}, "ground_state": {"method": "r²SCAN", "program": "our DFT code", "energy_above_hull_meV_per_atom": 44, "magnetic_order": "ferromagnetic", "kind_of_order_is_decided_in_this_method": false}, "notes_on_the_results": {"notes": ["The remaining notes are on the crystal's structure and ground state.", "The magnetic order is undecided, since the lowest states are too close to rank with confidence.", "Without a U, the gap in r²SCAN of a compound with moments on an open d shell can be several times too narrow."]}, "run_times": {"this_property": ["Our DFT code, r²SCAN single point with density of states (12 atoms, 280 k-points, 1,040-point k-mesh for the density of states, spin-polarised): 2.0 min on 16 vCPUs (Intel Xeon)."]}}